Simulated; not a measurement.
{"formula": "KCmW2O8", "space_group": "C2/c", "property": "band gap", "method": {"name": "HSE06, without phonons or spin–orbit coupling, but for the values that name the coupling", "program": "dft", "known_error": "We have no test on such magnets, and in our tests on four magnetic dioxides of actinides HSE06 missed the measured gap by 0.3 eV on average."}, "notes": ["HSE06's band edges were sought on its k-mesh, at points where the ground state's bands lie at or near their edges, and where its own levels pointed to a narrower gap. So a place that symmetry doesn't fix is usually taken from those bands, and is only rough.", "That is with the moments along c, and is only an estimate, since a magnet's band edges may be other states in the two methods.", "Coordinates of k are in the reciprocal axes of the conventional cell.", "The remaining notes are on the crystal's structure and ground state.", "Nearly all the compounds of Cm from which the hull is built are copies of like elements' compounds, so a missing competing phase is likelier than usual.", "r²SCAN can choose the wrong magnetic order, or give one to a crystal that really has none."], "structure": {"cell": {"a": 10.81, "b": 10.561, "c": 7.638, "beta": 130.9}, "sites": [["K", "4e", 0, 0.2017, 0.25], ["Cm", "4e", 0, 0.7733, 0.25], ["W", "8f", 0.1941, 0.501, 0.736], ["O", "8f", 0.0243, 0.3937, 0.9751], ["O", "8f", 0.1296, 0.0787, 0.6867], ["O", "8f", 0.1894, 0.4272, 0.4423], ["O", "8f", 0.2301, 0.156, 0.1327]], "relaxed_in": "r²SCAN", "starting_structure": "a guess, made by putting other elements into another crystal's structure, with its cell estimated from like compounds, by learned potentials and a fit to DFT's volumes"}, "values": {"band_gap_eV": 4.89, "gap_type": "indirect", "valence_top_at": "zone-boundary point k = (0, 0, 0.5)", "conduction_bottom_at": "near k = (0, 0.63, 0)", "least_direct_gap_eV": 4.97, "least_direct_gap_at": "Γ", "band_gap_with_spin_orbit_eV": 4.24}, "ground_state": {"method": "r²SCAN", "program": "dft", "energy_above_hull_meV_per_atom": 0, "band_gap_eV": 3.42, "band_gap_with_spin_orbit_eV": 2.77, "magnetic_order": "antiferromagnetic"}, "notes_on_the_results": {"notes": ["The gap with spin–orbit coupling is HSE06's, less the 0.65 eV that the coupling takes from the gap in r²SCAN on this structure."]}, "run_times": {"this_property": ["HSE06 single point with band energies (24 atoms, 16 k-points, bands at 4 k-points, spin-polarised): 4.3 min on 16 vCPUs (Intel Xeon)."]}}